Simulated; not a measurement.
{"formula": "Ca3NpPu2N6", "space_group": "C2/m", "property": "relaxed structure and formation energy", "method": {"name": "r²SCAN", "program": "dft", "known_error": "On compounds of Pa to Cm in our tests, with or without rVV10, it missed over 50 measured formation enthalpies by 0.07 to 0.08 eV per atom and 147 volumes by 2.2% on average."}, "notes": ["A learned potential took the relaxation's first steps, and DFT finished it. No distortion of lower symmetry was looked for, except any that an order of spins or orbitals brings, so the crystal may be unstable against one.", "The values with spin–orbit coupling rest on a further run, with no atom moved and the spins started along c. All the others leave it out. With Pa to Cm we haven't tested the coupling's effect on the formation energy against measurement, and it can differ much between functionals and between programs.", "The hull is built from a list of measured and predicted phases of these elements, in the same method. Most of those were relaxed by a learned potential and then loosely by DFT, which in a few left the potential's cell as it was.", "In our tests the cohesive energies of Th to Cm missed by up to 1 eV per atom.", "The density takes Pu's mass number as 244.", "A label such as Ca1 counts that element's sites, in the structure's order.", "Our list of phases has no other structure of this formula, so none was compared.", "A partly filled 5f shell has several states in r²SCAN, and a calculation can end in one that is up to 0.1 eV per atom above the lowest, with another gap and another ranking of the magnetic orders. In our tests, r²SCAN's volumes for metals with moments on uranium, plutonium or americium ran from 6% too small to 15% too large.", "The moments on neptunium and plutonium are the spins alone, without the orbital moment, which opposes the spin and is usually as large or larger. The real moments on neptunium and plutonium, and their order, may be quite different, and in many such metals they vanish.", "Neptunium and plutonium have no stable isotopes, so this crystal is radioactive.", "r²SCAN can give a metal moments that are too large, or that the real one lacks, and can choose the wrong order."], "caution": "Some of these results are doubtful; see the notes after them.", "values": {"formation_energy_eV_per_atom": -1.48, "energy_above_hull_meV_per_atom": 0, "cohesive_energy_eV_per_atom": 5.3, "band_gap_eV": 0.0, "states_at_fermi_level_per_eV_per_atom": 0.1, "unenhanced_sommerfeld_coefficient_mJ_per_K2_per_mol_of_atoms": 0.24, "density_g_per_cm3": 8.5, "volume_Å3_per_atom": 15.13, "magnetic_order": "ferromagnetic", "kind_of_order_is_decided_in_this_method": false, "net_moment_μB_per_formula_unit": 11.0, "formation_energy_with_spin_orbit_eV_per_atom": -1.495, "band_gap_with_spin_orbit_eV": 0.0, "states_at_fermi_level_with_spin_orbit_per_eV_per_atom": 0.5, "dimensions_of_bonding": 3, "is_polar": false, "nearest_neighbours_Å": {"Np–N": 2.25, "Pu–N": 2.37, "Ca–N": 2.55}, "neighbours": {"Ca1": "6 N (4 at 2.57 and 2 at 2.66 Å) [CaN₆ octahedron, angles 85 to 95°]", "Ca2": "6 N (4 at 2.55 and 2 at 2.60 Å) [CaN₆ octahedron, angles 83 to 96°]", "Np": "6 N (2 at 2.25 and 4 at 2.36 Å), 6 Ca (4 at 3.48 and 2 at 3.51 Å) and 6 Pu at 3.51 Å [NpN₆ octahedron, angles 86 to 94°]", "Pu": "6 N (2 at 2.37, 2 at 2.40 and 2 at 2.44 Å), 6 Ca (4 at 3.48 and 2 at 3.51 Å), 3 Pu (2 at 3.50 and 1 at 3.52 Å) and 3 Np at 3.51 Å [PuN₆ octahedron, angles 82 to 97°]", "N1": "1 Np at 2.25 Å, 2 Pu at 2.44 Å and 3 Ca (2 at 2.55 and 1 at 2.66 Å)", "N2": "1 Np at 2.36 Å, 2 Pu at 2.37 and 2.40 Å and 3 Ca (1 at 2.55, 1 at 2.57 and 1 at 2.60 Å)"}, "shortest_distances_of_other_pairs_Å": {"Ca–Ca": 3.5}, "lowest_mixture_of_other_formulas": [{"formula": "Ca2NpN3", "space_group": "C2/m", "share_of_atoms": 0.5, "formation_energy_eV_per_atom": -1.465, "structure_is_by_analogy": true}, {"formula": "CaPu3N4", "space_group": "P2/c", "share_of_atoms": 0.333, "formation_energy_eV_per_atom": -1.52, "structure_is_by_analogy": true}, {"formula": "CaPuN2", "space_group": "R-3m", "share_of_atoms": 0.167, "formation_energy_eV_per_atom": -1.448, "structure_is_from": "Alexandria"}], "energy_above_that_mixture_meV_per_atom": 0}, "structure": {"cell": {"a": 6.064, "b": 10.538, "c": 6.008, "beta": 108.94}, "sites": [["Ca", "2a", 0, 0, 0], ["Ca", "4g", 0, 0.333, 0], ["Np", "2d", 0, 0.5, 0.5], ["Pu", "4h", 0, 0.1669, 0.5], ["N", "4i", 0.2593, 0, 0.7173], ["N", "8j", 0.2387, 0.3359, 0.7196]], "relaxed_in": "r²SCAN", "before_relaxation": {"source": "a calculated one from the Alexandria database", "space_group": "C2/m", "cell": {"a": 6.06, "b": 10.497, "c": 6.018, "beta": 109.62}, "sites": [["Ca", "2a", 0, 0, 0], ["Ca", "4g", 0, 0.3335, 0], ["Np", "2d", 0, 0.5, 0.5], ["Pu", "4h", 0, 0.1667, 0.5], ["N", "4i", 0.2484, 0, 0.7118], ["N", "8j", 0.2325, 0.3388, 0.7138]]}}, "notes_on_the_results": {"notes": ["The states at the Fermi level are averaged over about 0.1 eV. Its bands overlap so little that this average may be what gives it most of them, so they and the Sommerfeld coefficient are only rough.", "Through its 6 N, each Ca shares edges with 6 Ca, 2 Np and 4 Pu, and corners with 2 Np and 4 Pu. Through its 6 N, Np shares edges with 6 Ca and 6 Pu, and corners with 6 Ca. Through its 6 N, Pu shares edges with 6 Ca, 3 Np and 3 Pu, and corners with 6 Ca.", "The formation energy is relative to fcc Ca, α-Np, distorted δ-Pu (not its usual form, antiferromagnetic in r²SCAN, unlike the real metal) and N₂ molecules.", "The relaxed crystal is itself among the listed phases, one from Alexandria.", "The magnetic order is undecided, since the states that were compared may fill their orbitals differently.", "Any gap is under 0.05 eV, as the valence and conduction bands touch or nearly do. DFT can miss strong correlation in the 5f bands of neptunium and plutonium, so the real states at the Fermi level may be quite different.", "With spin–orbit coupling any gap is at most 0.01 eV.", "Its bands, in r²SCAN, touch or overlap only slightly, and that functional can close a real gap."]}, "run_times": {"relaxation_and_ground_state": ["The learned potential PET-OMat, first guess at the structure, which DFT may not use (12 atoms): 8 s on 4 vCPUs (AMD EPYC).", "r²SCAN single point (12 atoms, 60 k-points, spin-polarised): 2.6 min on 4 vCPUs (Intel Xeon).", "r²SCAN single point, 27 runs (spin-polarised): from 31 s (12 atoms, 288 k-points, light settings) to 13 min (24 atoms, 147 k-points, light settings) on 16 vCPUs, summing to 2.2 h.", "r²SCAN single point, 8 runs (24 atoms, spin-polarised): from 4.1 min (144 k-points, light settings) to 31 min (256 k-points) on 32 vCPUs, summing to 2.0 h.", "r²SCAN relaxation, 3 runs (spin-polarised): from 6.0 min (12 atoms, 240 k-points, 10 steps) to 13 min (12 atoms, 6×6×6 k-mesh, 3 steps) on 16 vCPUs, summing to 28 min.", "r²SCAN relaxation, 3 runs (spin-polarised): from 19 min (12 atoms, 8×8×8 k-mesh, 9 steps) to 21 min (24 atoms, 108 k-points, 4 steps) on 32 vCPUs (Intel Xeon), summing to 61 min.", "r²SCAN relaxation, with its SCF unconverged, 4 runs (spin-polarised): from 1.9 min (12 atoms, 6×6×6 k-mesh) to 4.6 min (12 atoms, 8×8×8 k-mesh) on 16 vCPUs, summing to 13 min.", "r²SCAN single point, with its SCF unconverged (24 atoms, 256 k-points, spin-polarised): 10 min on 16 vCPUs (Intel Xeon).", "r²SCAN single point with band energies, 5 runs (12 atoms, 8×8×8 k-mesh, spin-polarised): from 94 s (bands at 17 k-points) to 3.8 min (bands at 404 k-points) on 16 vCPUs, summing to 14 min.", "r²SCAN single point with density of states (12 atoms, 5×5×5 k-mesh, 10×10×10 k-mesh for the density of states, spin-polarised): 2.1 min on 16 vCPUs (Intel Xeon).", "r²SCAN+SOC single point with density of states (12 atoms, 5×5×5 k-mesh, 10×10×10 k-mesh for the density of states): 9.3 min on 16 vCPUs (Intel Xeon).", "r²SCAN+SOC single point with band energies (12 atoms, 5×5×5 k-mesh, bands at 16 k-points): 5.5 min on 16 vCPUs (Intel Xeon).", "Together these used 154 vCPU-hours."]}}